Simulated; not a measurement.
{"material": "TiN(001) on TaSi₂(0001) (C40 structure)", "family": "metal films on silicides and a germanide", "design": {"metal": "TiN(001)", "substrate": "TaSi2(0001)"}, "interface": "TiN(001) on TaSi₂(0001) (C40 structure)", "metal_structure": "rock salt", "model": "A clean film on a clean face, at 0 K. It is strained to a common cell with at least six of its atoms to a layer, and never to a smaller one or a multiple of that, even where the two lattices match, so it usually meets the face at many different sites. The work of adhesion is the work to part them, or twice the metal's surface energy if that is less. The contact angle follows from it by the Young–Dupré equation.", "method": "r²SCAN+rVV10 with PAW at 450 eV, in the DFT code. The learned potential PET-MAD searched for the face's reconstruction and the film's placing, and DFT relaxed the lowest that it found, with the ceramic's lower half held and the film's outer layers rigid. There is no dipole correction. The metal's surface energy is for the film's own strain, by r²SCAN+rVV10, with its own PAW datasets and a smooth cutoff centred on 510 eV. The crystal was strained in the plane as the film is, and its planes' spacing was relaxed. A slab of eight such planes, with one cell in the plane and so no room to reconstruct, was relaxed, and counted from that crystal. With no strain that method gives 1.77 J/m², against 1.78 at 450 eV in the DFT code. Each material's crystal, the ceramic's surface energy and an insulator's band edges were calculated once beforehand, and aren't among this design's timed runs. The crystals and edges are from the DFT code, and a surface energy whose method isn't given above is from the DFT code.", "check_against_measurements": {"summary": "No measurement of wetting was found for these crystals, so the values are unchecked. On insulating oxides and halides, the same method's changes were 0.73 J/m² off, against 0.84 for predicting none.", "properties": {}}, "warnings": ["The film is perfectly ordered, and none of its elements is let gather at a face. Its contact angle is only formal."], "caution": "Some of these results are doubtful; see the notes after them.", "work_of_adhesion_J_per_m2": 2.62, "work_to_part_J_per_m2": 2.62, "work_to_part_before_sides_relax_J_per_m2": 4.28, "work_to_part_by_PET_MAD_J_per_m2": 1.57, "given_back_as_sides_relax_J_per_m2": {"film": 1.51, "ceramic": 0.15}, "contact_angle_degrees": 44, "metal_surface_energy_J_per_m2": 1.53, "ceramic_surface_energy_mean_of_both_faces_J_per_m2": 2.76, "first_layer_above_highest_ceramic_atom_angstrom": 2.34, "first_layer_to_nearest_ceramic_atom": {"N–Ta": {"least_angstrom": 2.3, "mean_angstrom": 3.29, "film_atoms": 12, "film_atoms_near_the_least": 3, "near_means_within_angstrom": 0.35}, "N–Si": {"least_angstrom": 2.84, "mean_angstrom": 3.11, "film_atoms": 12, "film_atoms_near_the_least": 7, "near_means_within_angstrom": 0.35}, "Ti–Ta": {"least_angstrom": 2.81, "mean_angstrom": 3.0, "film_atoms": 12, "film_atoms_near_the_least": 10, "near_means_within_angstrom": 0.35}, "Ti–Si": {"least_angstrom": 2.47, "mean_angstrom": 2.8, "film_atoms": 12, "film_atoms_near_the_least": 8, "near_means_within_angstrom": 0.35}}, "in_the_top_angstrom_of_a_cell_of_the_bare_face": "2 Si and 1 Ta", "area_angstrom2": 98.4, "film_principal_strains": [-0.023, -0.0599], "angle_as_laid_between_film_shortest_in_plane_bond_and_face_shortest_repeat_degrees": 0.0, "k_mesh": [3, 2, 1], "crystals": ["TaSi₂ is indexed in P6422, with a = 4.767 Å, c = 6.556 Å, as DFT relaxed it. It started from the Crystallography Open Database's entry 1532207, which PET-MAD relaxed first."], "structure_relaxed_by_PET_MAD": {"cell_angstrom": [[0.0, 8.256, 0.0], [-11.916, 4.128, 0.0], [0.0, 0.0, 31.29]], "elements": ["Ta", "Ta", "Ta", "Ta", "Ta", "Si", "Si", "Si", "Si", "Si", "Si", "Si", "Si", "Si", "Si", "Ta", "Ta", "Ta", "Ta", "Ta", "Si", "Si", "Si", "Si", "Si", "Si", "Si", "Si", "Si", "Si", "Ta", "Ta", "Ta", "Ta", "Ta", "Si", "Si", "Si", "Si", "Si", "Si", "Si", "Si", "Si", "Si", "Ta", "Ta", "Ta", "Ta", "Ta", "Si", "Si", "Si", "Si", "Si", "Si", "Si", "Si", "Si", "Si", "Ta", "Ta", "Ta", "Ta", "Ta", "Si", "Si", "Si", "Si", "Si", "Si", "Si", "Si", "Si", "Si", "Ta", "Ta", "Ta", "Ta", "Ta", "Si", "Si", "Si", "Si", "Si", "Si", "Si", "Si", "Si", "Si", "Ti", "Ti", "Ti", "Ti", "Ti", "Ti", "Ti", "Ti", "Ti", "Ti", "Ti", "Ti", "N", "N", "N", "N", "N", "N", "N", "N", "N", "N", "N", "N", "Ti", "Ti", "Ti", "Ti", "Ti", "Ti", "Ti", "Ti", "Ti", "Ti", "Ti", "Ti", "N", "N", "N", "N", "N", "N", "N", "N", "N", "N", "N", "N", "Ti", "Ti", "Ti", "Ti", "Ti", "Ti", "Ti", "Ti", "Ti", "Ti", "Ti", "Ti", "N", "N", "N", "N", "N", "N", "N", "N", "N", "N", "N", "N", "Ti", "Ti", "Ti", "Ti", "Ti", "Ti", "Ti", "Ti", "Ti", "Ti", "Ti", "Ti", "N", "N", "N", "N", "N", "N", "N", "N", "N", "N", "N", "N"], "positions_angstrom": [[-4.765, 4.129, 5.676], [-7.148, 8.257, 5.676], [-9.532, 4.129, 5.676], [-11.915, 8.257, 5.676], [-2.382, 8.257, 5.676], [-7.128, 5.54, 5.501], [-9.512, 9.668, 5.501], [-11.895, 5.54, 5.501], [-2.362, 5.54, 5.501], [-4.745, 9.668, 5.501], [-4.785, 6.844, 5.5], [-7.168, 2.716, 5.5], [-9.552, 6.844, 5.5], [-0.019, 6.844, 5.5], [-2.402, 2.716, 5.5], [-8.341, 6.192, 7.782], [-10.724, 10.32, 7.782], [-1.191, 2.064, 7.782], [-3.574, 6.192, 7.782], [-5.958, 2.064, 7.782], [-5.889, 7.611, 7.76], [-8.272, 3.483, 7.76], [-10.656, 7.611, 7.76], [-1.122, 7.611, 7.76], [-3.506, 3.483, 7.76], [-6.026, 4.773, 7.76], [-8.41, 8.901, 7.76], [-10.793, 4.773, 7.76], [-1.26, 4.773, 7.76], [-3.643, 8.901, 7.76], [-5.958, 6.192, 9.962], [-8.342, 10.32, 9.962], [-10.725, 6.192, 9.962], [-1.192, 6.192, 9.962], [-3.575, 2.064, 9.962], [-3.518, 4.783, 9.962], [-5.901, 8.911, 9.962], [-8.284, 4.783, 9.962], [-10.668, 8.911, 9.962], [-1.134, 0.655, 9.962], [-8.399, 7.601, 9.962], [-10.782, 11.729, 9.962], [-1.249, 3.473, 9.962], [-3.632, 7.601, 9.962], [-6.015, 3.473, 9.962], [-4.775, 4.134, 12.161], [-7.144, 8.247, 12.163], [-9.538, 4.13, 12.154], [-0.001, 4.126, 12.168], [-2.382, 8.251, 12.155], [-7.146, 5.441, 12.148], [-9.526, 9.566, 12.141], [0.004, 1.306, 12.136], [-2.377, 5.443, 12.149], [-4.768, 9.563, 12.142], [-4.771, 6.94, 12.147], [-7.148, 2.817, 12.143], [-9.539, 6.938, 12.15], [-0.002, 6.946, 12.137], [-2.39, 2.815, 12.14], [-8.344, 6.192, 14.323], [-10.722, 10.32, 14.31], [-1.194, 2.061, 14.31], [-3.571, 6.193, 14.319], [-5.958, 2.062, 14.333], [-5.893, 7.582, 14.396], [-8.283, 3.479, 14.304], [-10.657, 7.593, 14.359], [-1.135, 7.59, 14.361], [-3.517, 3.479, 14.304], [-6.021, 4.805, 14.395], [-8.399, 8.908, 14.308], [-10.781, 4.794, 14.36], [-1.259, 4.793, 14.36], [-3.632, 8.909, 14.306], [-5.955, 6.191, 16.675], [-8.39, 10.321, 16.383], [-10.583, 6.187, 16.568], [-1.332, 6.196, 16.57], [-3.537, 2.064, 16.383], [-3.661, 4.752, 16.508], [-5.976, 8.951, 16.529], [-8.253, 4.747, 16.512], [-10.856, 8.977, 16.501], [-1.066, 0.717, 16.503], [-8.243, 7.634, 16.512], [-10.852, 11.671, 16.503], [-1.05, 3.412, 16.498], [-3.655, 7.64, 16.51], [-5.943, 3.439, 16.525], [-11.967, 14.452, 19.309], [-9.884, 12.362, 18.763], [-7.932, 10.322, 19.45], [-17.861, 16.486, 19.304], [-15.872, 14.452, 19.451], [-13.924, 12.41, 18.767], [-11.841, 10.321, 19.3], [-9.883, 16.537, 18.754], [-7.971, 14.449, 18.923], [-17.861, 12.418, 19.281], [-15.838, 18.577, 18.918], [-13.926, 16.49, 18.755], [-10.019, 14.451, 18.805], [-7.968, 12.417, 19.407], [-17.86, 14.453, 19.411], [-15.835, 16.546, 19.406], [-13.902, 14.452, 19.366], [-11.903, 12.386, 19.391], [-9.901, 10.321, 19.358], [-7.968, 8.229, 19.405], [-17.862, 18.577, 18.921], [-15.839, 12.357, 19.404], [-13.79, 10.321, 18.805], [-11.904, 16.514, 19.391], [-11.902, 16.514, 21.421], [-9.909, 14.451, 21.638], [-7.956, 12.412, 21.486], [-17.86, 18.579, 21.595], [-15.849, 16.54, 21.487], [-13.879, 14.451, 21.514], [-11.903, 12.386, 21.422], [-9.928, 10.323, 21.512], [-7.955, 8.232, 21.484], [-17.862, 14.449, 21.54], [-15.851, 12.361, 21.485], [-13.896, 10.322, 21.638], [-11.883, 14.45, 21.43], [-9.926, 12.394, 21.53], [-7.942, 10.322, 21.494], [-17.86, 16.533, 21.448], [-15.863, 14.45, 21.495], [-13.878, 12.38, 21.528], [-11.922, 10.321, 21.427], [-9.926, 16.509, 21.531], [-7.938, 14.451, 21.422], [-17.86, 12.368, 21.443], [-15.866, 18.579, 21.42], [-13.877, 16.522, 21.532], [-11.902, 14.451, 23.678], [-9.916, 12.387, 23.678], [-7.93, 10.323, 23.678], [-17.86, 16.515, 23.678], [-15.874, 14.451, 23.678], [-13.888, 12.387, 23.678], [-11.902, 10.323, 23.678], [-9.916, 16.515, 23.678], [-7.93, 14.451, 23.678], [-17.86, 12.387, 23.678], [-15.874, 18.579, 23.678], [-13.888, 16.515, 23.678], [-9.916, 14.451, 23.678], [-7.93, 12.387, 23.678], [-17.86, 14.451, 23.678], [-15.874, 16.515, 23.678], [-13.888, 14.451, 23.678], [-11.902, 12.387, 23.678], [-9.916, 10.323, 23.678], [-7.93, 8.259, 23.678], [-17.86, 18.579, 23.678], [-15.874, 12.387, 23.678], [-13.888, 10.323, 23.678], [-11.902, 16.515, 23.678], [-11.902, 16.515, 25.79], [-9.916, 14.451, 25.79], [-7.93, 12.387, 25.79], [-17.86, 18.579, 25.79], [-15.874, 16.515, 25.79], [-13.888, 14.451, 25.79], [-11.902, 12.387, 25.79], [-9.916, 10.323, 25.79], [-7.93, 8.259, 25.79], [-17.86, 14.451, 25.79], [-15.874, 12.387, 25.79], [-13.888, 10.323, 25.79], [-11.902, 14.451, 25.79], [-9.916, 12.387, 25.79], [-7.93, 10.323, 25.79], [-17.86, 16.515, 25.79], [-15.874, 14.451, 25.79], [-13.888, 12.387, 25.79], [-11.902, 10.323, 25.79], [-9.916, 16.515, 25.79], [-7.93, 14.451, 25.79], [-17.86, 12.387, 25.79], [-15.874, 18.579, 25.79], [-13.888, 16.515, 25.79]]}, "structure_relaxed_by_DFT": {"cell_angstrom": [[0.0, 8.256, 0.0], [-11.916, 4.128, 0.0], [0.0, 0.0, 31.29]], "elements": ["Ta", "Ta", "Ta", "Ta", "Ta", "Si", "Si", "Si", "Si", "Si", "Si", "Si", "Si", "Si", "Si", "Ta", "Ta", "Ta", "Ta", "Ta", "Si", "Si", "Si", "Si", "Si", "Si", "Si", "Si", "Si", "Si", "Ta", "Ta", "Ta", "Ta", "Ta", "Si", "Si", "Si", "Si", "Si", "Si", "Si", "Si", "Si", "Si", "Ta", "Ta", "Ta", "Ta", "Ta", "Si", "Si", "Si", "Si", "Si", "Si", "Si", "Si", "Si", "Si", "Ta", "Ta", "Ta", "Ta", "Ta", "Si", "Si", "Si", "Si", "Si", "Si", "Si", "Si", "Si", "Si", "Ta", "Ta", "Ta", "Ta", "Ta", "Si", "Si", "Si", "Si", "Si", "Si", "Si", "Si", "Si", "Si", "Ti", "Ti", "Ti", "Ti", "Ti", "Ti", "Ti", "Ti", "Ti", "Ti", "Ti", "Ti", "N", "N", "N", "N", "N", "N", "N", "N", "N", "N", "N", "N", "Ti", "Ti", "Ti", "Ti", "Ti", "Ti", "Ti", "Ti", "Ti", "Ti", "Ti", "Ti", "N", "N", "N", "N", "N", "N", "N", "N", "N", "N", "N", "N", "Ti", "Ti", "Ti", "Ti", "Ti", "Ti", "Ti", "Ti", "Ti", "Ti", "Ti", "Ti", "N", "N", "N", "N", "N", "N", "N", "N", "N", "N", "N", "N", "Ti", "Ti", "Ti", "Ti", "Ti", "Ti", "Ti", "Ti", "Ti", "Ti", "Ti", "Ti", "N", "N", "N", "N", "N", "N", "N", "N", "N", "N", "N", "N"], "positions_angstrom": [[-4.765, 4.129, 5.676], [-7.148, 8.257, 5.676], [-9.532, 4.129, 5.676], [-11.915, 8.257, 5.676], [-2.382, 8.257, 5.676], [-7.128, 5.54, 5.501], [-9.512, 9.668, 5.501], [-11.895, 5.54, 5.501], [-2.362, 5.54, 5.501], [-4.745, 9.668, 5.501], [-4.785, 6.844, 5.5], [-7.168, 2.716, 5.5], [-9.552, 6.844, 5.5], [-0.019, 6.844, 5.5], [-2.402, 2.716, 5.5], [-8.341, 6.192, 7.782], [-10.724, 10.32, 7.782], [-1.191, 2.064, 7.782], [-3.574, 6.192, 7.782], [-5.958, 2.064, 7.782], [-5.889, 7.611, 7.76], [-8.272, 3.483, 7.76], [-10.656, 7.611, 7.76], [-1.122, 7.611, 7.76], [-3.506, 3.483, 7.76], [-6.026, 4.773, 7.76], [-8.41, 8.901, 7.76], [-10.793, 4.773, 7.76], [-1.26, 4.773, 7.76], [-3.643, 8.901, 7.76], [-5.958, 6.192, 9.962], [-8.342, 10.32, 9.962], [-10.725, 6.192, 9.962], [-1.192, 6.192, 9.962], [-3.575, 2.064, 9.962], [-3.518, 4.783, 9.962], [-5.901, 8.911, 9.962], [-8.284, 4.783, 9.962], [-10.668, 8.911, 9.962], [-1.134, 0.655, 9.962], [-8.399, 7.601, 9.962], [-10.782, 11.729, 9.962], [-1.249, 3.473, 9.962], [-3.632, 7.601, 9.962], [-6.015, 3.473, 9.962], [-4.778, 4.139, 12.154], [-7.138, 8.245, 12.154], [-9.534, 4.128, 12.15], [0.0, 4.128, 12.154], [-2.381, 8.256, 12.149], [-7.142, 5.443, 12.165], [-9.523, 9.556, 12.142], [0.012, 1.307, 12.145], [-2.382, 5.441, 12.158], [-4.77, 9.571, 12.156], [-4.773, 6.941, 12.165], [-7.146, 2.812, 12.156], [-9.534, 6.943, 12.158], [-0.011, 6.949, 12.145], [-2.393, 2.827, 12.143], [-8.354, 6.187, 14.35], [-10.72, 10.325, 14.299], [-1.195, 2.059, 14.3], [-3.561, 6.198, 14.35], [-5.957, 2.064, 14.367], [-5.894, 7.58, 14.41], [-8.274, 3.488, 14.313], [-10.656, 7.597, 14.354], [-1.134, 7.596, 14.355], [-3.505, 3.49, 14.309], [-6.02, 4.804, 14.409], [-8.409, 8.895, 14.309], [-10.78, 4.789, 14.355], [-1.258, 4.787, 14.354], [-3.64, 8.896, 14.313], [-5.957, 6.192, 16.745], [-8.4, 10.313, 16.383], [-10.574, 6.19, 16.562], [-1.339, 6.194, 16.561], [-3.512, 2.071, 16.383], [-3.656, 4.74, 16.553], [-5.964, 8.986, 16.639], [-8.28, 4.736, 16.548], [-10.874, 9.003, 16.52], [-1.065, 0.737, 16.521], [-8.257, 7.645, 16.552], [-10.846, 11.648, 16.52], [-1.038, 3.382, 16.521], [-3.632, 7.648, 16.549], [-5.948, 3.399, 16.638], [-11.977, 14.453, 19.106], [-9.871, 12.347, 18.682], [-7.906, 10.323, 19.153], [-17.871, 16.513, 19.17], [-15.925, 14.448, 19.154], [-13.961, 12.423, 18.682], [-11.854, 10.318, 19.107], [-9.865, 16.555, 18.661], [-8.008, 14.45, 18.874], [-17.876, 12.387, 19.16], [-15.824, 18.576, 18.879], [-13.966, 16.471, 18.66], [-10.008, 14.451, 18.978], [-7.956, 12.393, 19.313], [-17.874, 14.451, 19.404], [-15.874, 16.519, 19.317], [-13.93, 14.451, 19.306], [-11.916, 12.385, 19.292], [-9.9, 10.32, 19.307], [-7.955, 8.252, 19.316], [-17.873, 18.577, 19.047], [-15.875, 12.378, 19.313], [-13.824, 10.319, 18.978], [-11.916, 16.513, 19.292], [-11.915, 16.513, 21.261], [-9.934, 14.451, 21.333], [-7.965, 12.41, 21.356], [-17.873, 18.577, 21.237], [-15.865, 16.537, 21.357], [-13.901, 14.45, 21.316], [-11.915, 12.385, 21.26], [-9.928, 10.32, 21.316], [-7.965, 8.233, 21.356], [-17.873, 14.449, 21.386], [-15.865, 12.361, 21.356], [-13.895, 10.319, 21.334], [-11.908, 14.448, 21.307], [-9.939, 12.39, 21.383], [-7.949, 10.321, 21.356], [-17.874, 16.522, 21.333], [-15.881, 14.449, 21.356], [-13.891, 12.381, 21.384], [-11.921, 10.322, 21.307], [-9.938, 16.509, 21.386], [-7.945, 14.449, 21.312], [-17.873, 12.376, 21.332], [-15.885, 18.578, 21.312], [-13.891, 16.517, 21.386], [-11.915, 14.449, 23.526], [-9.928, 12.385, 23.526], [-7.942, 10.321, 23.526], [-17.873, 16.513, 23.526], [-15.887, 14.449, 23.526], [-13.901, 12.385, 23.526], [-11.915, 10.321, 23.526], [-9.928, 16.513, 23.526], [-7.942, 14.449, 23.526], [-17.873, 12.385, 23.526], [-15.887, 18.577, 23.526], [-13.901, 16.513, 23.526], [-9.929, 14.449, 23.526], [-7.942, 12.385, 23.526], [-17.873, 14.449, 23.526], [-15.887, 16.513, 23.526], [-13.901, 14.449, 23.526], [-11.915, 12.385, 23.526], [-9.929, 10.321, 23.526], [-7.942, 8.257, 23.526], [-17.873, 18.577, 23.526], [-15.887, 12.385, 23.526], [-13.901, 10.321, 23.526], [-11.915, 16.513, 23.526], [-11.915, 16.513, 25.639], [-9.928, 14.449, 25.639], [-7.942, 12.385, 25.639], [-17.873, 18.577, 25.639], [-15.887, 16.513, 25.639], [-13.901, 14.449, 25.639], [-11.915, 12.385, 25.639], [-9.928, 10.321, 25.639], [-7.942, 8.257, 25.639], [-17.873, 14.449, 25.639], [-15.887, 12.385, 25.639], [-13.901, 10.321, 25.639], [-11.915, 14.449, 25.639], [-9.928, 12.385, 25.639], [-7.942, 10.321, 25.639], [-17.873, 16.513, 25.639], [-15.887, 14.449, 25.639], [-13.901, 12.385, 25.639], [-11.915, 10.321, 25.639], [-9.928, 16.513, 25.639], [-7.942, 14.449, 25.639], [-17.873, 12.385, 25.639], [-15.887, 18.577, 25.639], [-13.901, 16.513, 25.639]]}, "notes_on_the_results": {"warnings": ["To fit the cell, the film's area is reduced by over 5%. The metal's surface energy is that strained film's. The comparison with measurements used unstrained ones, so it doesn't test this one.", "The work to part, the contact angle and any cap on the work of adhesion are the strained film's too. A thick film or a drop would shed the strain, and its values would need a less strained cell."]}, "run_times": ["search of a film's placings with PET-MAD (186 atoms): 155 s on 16 vCPUs (AMD EPYC).", "r²SCAN+rVV10 relaxation of a slab, 5 runs (90 to 186 atoms): 78 to 1,293 s each on 16 vCPUs (AMD EPYC, Intel Xeon).", "r²SCAN+rVV10 relaxation of a metal's crystal and slab, 2 runs (16 atoms): 81 to 592 s each on 16 vCPUs (Intel Xeon)."]}